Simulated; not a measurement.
{"formula": "RbGd(SO4)2", "space_group": "P2/c", "property": "band gap", "method": {"name": "HSE06, without phonons or spin–orbit coupling", "program": "dft", "known_error": "In our tests on 19 crystals other than halides to which it gave over 6 eV, HSE06 missed the measured gap, mostly an edge of absorption, by 0.65 eV on average, and was usually too narrow."}, "notes": ["HSE06 with spin–orbit coupling isn't set up here for magnets.", "Coordinates of k are in the reciprocal axes of the conventional cell.", "The remaining notes are on the crystal's structure and ground state.", "r²SCAN can choose the wrong magnetic order, or give one to a crystal that really has none."], "caution": "The crystal's structure or ground state is in some doubt; see the notes after the results.", "values": {"band_gap_eV": 7.56, "gap_type": "direct", "valence_top_at": "zone-boundary point k = (0.5, 0, 0)", "conduction_bottom_at": "zone-boundary point k = (0.5, 0, 0)", "least_direct_gap_eV": 7.56, "band_gap_with_spin_orbit_eV": null}, "structure": {"cell": {"a": 8.833, "b": 5.205, "c": 7.768, "beta": 95.57}, "sites": [["Rb", "2e", 0, 0.1928, 0.25], ["Gd", "2f", 0.5, 0.1098, 0.25], ["S", "4g", 0.2806, 0.316, 0.8421], ["O", "4g", 0.1405, 0.3084, 0.9238], ["O", "4g", 0.2748, 0.1485, 0.6866], ["O", "4g", 0.3192, 0.4174, 0.2964], ["O", "4g", 0.4145, 0.2076, 0.9565]], "relaxed_in": "r²SCAN", "starting_structure": "a guess, made by putting other elements into another crystal's structure, and relaxing or resizing it with learned potentials"}, "ground_state": {"method": "r²SCAN", "program": "dft", "energy_above_hull_meV_per_atom": 0, "band_gap_eV": 4.67, "magnetic_order": "ferromagnetic", "kind_of_order_is_decided_in_this_method": false}, "notes_on_the_results": {"notes": ["Both edges belong to the majority spin.", "The conduction bands are as low at Γ, to within 0.01 eV.", "The remaining notes are on the crystal's structure and ground state.", "The magnetic order is undecided, since the lowest states are too close to rank with confidence."]}, "run_times": {"this_property": ["HSE06 single point with band energies (24 atoms, 18 k-points, bands at 7 k-points, spin-polarised): 90 s on 16 vCPUs (Intel Xeon)."]}}